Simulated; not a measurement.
{"material": "amorphous As₄₅Se₅₅", "family": "infrared chalcogenide glasses", "design": {"base": "As", "second": "Se", "second_percent": 55, "third": null, "third_percent": 0, "fourth": null, "fourth_percent": 0}, "nominal_atomic_percent": {"As": 45.0, "Se": 55.0}, "method": "One cell of this glass, which learned potentials quenched from the melt and DFT then relaxed. One cell's values scatter about the glass's. The melts were cooled under a load, which was chosen to bring six trial glasses near their measured densities. So fast a quench leaves more disorder than a real glass has, and the composition may really crystallise or unmix. VASP then calculated the cells in r²SCAN+rVV10 at one k-point, without spin. A cell counts as relaxed if no force is over 0.15 eV/Å. A learned potential proposes how the ions follow a strain or a field, and directions in which it slides are pinned. That can leave one cell's modulus a fifth too high. The moduli are Voigt's averages, an upper bound. Neighbours are counted within 0.4 Å of the sum of their covalent radii but not across four-membered rings, and their means are over the atoms. The mean bond length averages each kind of bond's median. The formation energy is from the elements' crystals and molecules, whose runs had their own cutoff and k-meshes, with no correction. The electrons' responses are plain r²SCAN's. The spectrum is of independent electrons on a finer mesh, with the empty bands raised by HSE06's shift. Tauc's line is fitted where α is 100,000 to 400,000 per cm. The index is at 1550 nm, from that spectrum alone. The index leaves out the defects' absorption, below the Tauc gap or under 0.25 eV in r²SCAN. A nearly gapless cell's index can be a fifth from the others'.", "check_against_measurements": {"summary": "Against measurements on chalcogenide films and glasses, this method's mean error, and its root-mean-square error in a change, were: density 3% low and 4% (32 cases, and 1 with no value); Young's modulus 14% low and 20% (32 cases); index 7% high and 11% (18 cases); dielectric constant κ 4% high and 24% (8 cases, and 2 with no value); Tauc gap 22% low and 29% (27 cases). Over amorphous materials of all sorts, they were 1% high and 2% for 50 bond lengths, and 1% high and 13% for 53 coordination numbers. Between like materials the Tauc gap did no better than predicting no change. There were too few cases to judge dielectric constant κ. No formation energy or thermal conductivity was compared.", "properties": {"density": {"bar": "met", "least_change_taken_as_resolved": "10%"}, "Young's modulus": {"bar": "missed, with an error in a change of 20%, against a bar of 13% and 44% for predicting no change", "least_change_taken_as_resolved": "22%"}, "refractive index": {"bar": "missed, with an error in a change of 11%, against a bar of 3.5% and 22% for predicting no change", "least_change_taken_as_resolved": "13%"}, "mean bond length": {"bar": "missed, with an error in a change of 2.7% among films, against a bar of 2% and 22% for predicting no change", "least_change_taken_as_resolved": "4%"}, "mean coordination number": {"bar": "missed, with an error in a change of 13% (15% among films), against a bar of 10% and 69% for predicting no change", "least_change_taken_as_resolved": "17%"}}, "failed": {"Tauc gap, between like materials": "an error in a change of 29%, against a bar of 9% and 24% for predicting no change"}}, "atoms_in_the_cell": {"As": 44, "Se": 54}, "density_g_per_cm3": 4.384, "youngs_modulus_gpa": 12.958, "mean_coordination": 2.449, "mean_bond_length_angstrom": 2.436, "formation_energy_ev_per_atom": -0.023, "bulk_modulus_gpa": 12.59, "shear_modulus_gpa": 4.877, "failures": [], "structure_from_the_learned_potential": {"cubic_cell_side_angstrom": 14.127, "positions_angstrom": {"As": [[7.747, 7.439, 9.326], [5.236, 8.094, 11.744], [8.637, 4.294, 9.542], [5.477, 1.719, 9.209], [8.525, 12.47, 13.632], [13.922, 0.822, 1.733], [13.302, 6.36, 8.454], [4.107, 12.11, 10.277], [8.411, 0.429, 7.472], [7.227, 10.444, 7.298], [12.602, 7.189, 2.172], [12.233, 7.205, 4.573], [3.665, 2.124, 12.473], [13.886, 11.886, 3.392], [12.733, 9.501, 5.508], [0.497, 7.771, 6.833], [10.963, 1.564, 9.96], [1.392, 3.041, 13.169], [3.025, 13.631, 8.568], [4.034, 10.968, 2.972], [10.577, 0.26, 1.387], [4.805, 14.116, 3.739], [6.257, 11.32, 1.967], [12.996, 3.122, 3.994], [4.393, 13.097, 13.463], [6.598, 6.139, 3.918], [12.611, 5.679, 13.688], [5.096, 2.773, 6.954], [9.738, 7.09, 4.346], [10.786, 11.741, 7.475], [2.042, 1.779, 2.219], [11.592, 9.102, 0.945], [12.721, 4.811, 11.293], [7.534, 4.082, 4.912], [12.934, 12.287, 14.08], [11.391, 12.043, 11.028], [3.576, 5.912, 6.105], [2.166, 7.25, 9.973], [9.729, 1.651, 4.674], [9.602, 6.34, 1.949], [0.836, 6.503, 13.719], [4.347, 8.87, 5.425], [5.898, 4.64, 12.476], [0.092, 14.033, 10.119]], "Se": [[6.584, 4.656, 7.068], [1.205, 2.519, 4.36], [4.711, 6.502, 13.455], [1.009, 12.283, 8.719], [5.201, 2.999, 0.003], [2.644, 13.627, 2.606], [8.796, 13.617, 5.272], [4.305, 5.35, 3.828], [4.923, 10.815, 14.097], [6.575, 8.352, 6.302], [4.466, 11.259, 5.374], [6.349, 13.698, 1.907], [2.529, 12.416, 12.054], [9.584, 12.184, 1.679], [9.494, 5.066, 11.708], [1.334, 6.158, 5.271], [11.289, 7.288, 7.858], [0.994, 4.328, 11.183], [4.787, 2.276, 3.682], [9.409, 10.078, 6.347], [9.672, 0.453, 13.272], [12.052, 0.973, 4.663], [3.013, 3.894, 7.322], [7.382, 5.446, 1.753], [0.769, 10.031, 4.57], [2.35, 8.693, 7.98], [12.73, 0.831, 8.474], [2.016, 4.697, 0.636], [5.818, 13.341, 11.482], [13.981, 7.779, 10.35], [9.701, 10.846, 12.296], [12.799, 2.939, 1.595], [0.756, 7.643, 1.747], [4.458, 8.599, 3.001], [4.201, 3.893, 10.91], [2.954, 8.924, 11.466], [8.68, 7.321, 11.54], [7.557, 2.264, 10.365], [10.621, 3.428, 8.493], [9.762, 4.887, 5.334], [9.059, 1.837, 2.38], [11.642, 10.377, 9.305], [5.45, 6.65, 9.803], [11.677, 11.02, 3.817], [13.391, 11.125, 12.049], [9.261, 8.66, 1.399], [6.12, 13.931, 7.723], [11.926, 7.872, 13.002], [0.038, 0.201, 13.586], [2.042, 1.352, 9.73], [9.115, 12.726, 8.888], [11.9, 2.628, 11.937], [0.399, 11.026, 1.206], [7.457, 9.788, 9.633]]}}, "structure_relaxed_by_dft": {"cubic_cell_side_angstrom": 14.201, "positions_angstrom": {"As": [[7.726, 7.703, 9.322], [5.38, 8.215, 11.969], [8.784, 3.952, 9.528], [6.058, 1.224, 10.004], [8.831, 12.858, 13.344], [14.026, 0.609, 1.943], [13.854, 6.539, 8.264], [3.736, 12.183, 9.825], [8.867, 0.465, 7.514], [7.106, 10.644, 7.295], [12.45, 6.85, 2.136], [12.122, 6.998, 4.604], [4.175, 2.195, 12.395], [13.016, 11.652, 3.006], [12.04, 9.415, 5.341], [0.646, 8.443, 6.964], [11.422, 1.406, 10.14], [1.804, 2.925, 13.06], [3.075, 13.999, 8.225], [3.357, 11.182, 2.668], [10.632, 0.083, 1.615], [4.554, 0.116, 4.607], [5.689, 11.972, 2.343], [12.588, 3.312, 3.502], [4.972, 13.492, 13.058], [6.447, 6.131, 4.046], [12.846, 5.408, 13.532], [4.314, 2.848, 7.08], [9.617, 6.902, 4.326], [10.815, 11.496, 7.448], [1.868, 1.749, 2.782], [11.401, 8.651, 0.774], [13.408, 4.624, 11.176], [7.259, 4.147, 5.316], [13.209, 12.34, 13.976], [11.585, 12.026, 10.933], [3.447, 6.231, 6.057], [2.47, 7.503, 9.998], [9.577, 1.757, 4.632], [9.619, 5.596, 2.162], [0.952, 6.258, 13.942], [4.187, 8.887, 4.991], [6.243, 4.861, 12.732], [0.429, 0.084, 10.348]], "Se": [[6.046, 4.521, 7.386], [0.69, 3.251, 4.239], [4.78, 6.556, 13.609], [1.375, 12.333, 8.913], [5.563, 3.022, 14.169], [2.156, 13.988, 4.228], [8.895, 13.709, 5.314], [4.118, 5.536, 3.774], [5.664, 11.408, 14.155], [6.327, 8.626, 6.249], [3.458, 11.159, 5.107], [5.397, 0.2, 2.351], [2.905, 12.787, 11.979], [9.097, 12.365, 1.475], [10.012, 5.494, 10.939], [1.377, 7.07, 5.121], [11.692, 7.142, 7.778], [1.628, 4.53, 11.269], [4.527, 2.523, 4.657], [9.246, 9.843, 6.598], [10.412, 0.526, 13.45], [11.955, 1.271, 4.656], [2.416, 4.298, 7.106], [7.301, 4.889, 2.152], [14.173, 10.414, 4.758], [2.738, 8.98, 8.016], [12.972, 0.331, 8.598], [2.14, 4.359, 0.732], [6.313, 13.167, 11.038], [0.108, 7.765, 10.361], [10.097, 10.94, 12.485], [12.801, 2.566, 1.216], [0.566, 7.307, 1.899], [4.405, 8.976, 2.556], [4.775, 4.052, 10.952], [3.113, 9.073, 11.679], [8.682, 7.356, 11.517], [8.189, 1.992, 10.895], [11.014, 3.297, 8.751], [9.368, 5.171, 6.029], [9.067, 1.789, 2.304], [11.779, 10.258, 9.299], [5.525, 6.832, 9.945], [10.956, 10.501, 3.435], [13.736, 11.316, 11.877], [9.181, 7.679, 1.036], [6.47, 0.425, 7.745], [12.287, 7.674, 12.899], [0.792, 14.024, 14.106], [2.192, 1.609, 9.529], [9.231, 12.704, 8.862], [13.097, 2.235, 11.76], [14.085, 10.56, 1.102], [7.205, 10.005, 9.66]]}}, "run_times": ["melt and quench on a learned NEP in LAMMPS, and an anneal on PET-MAD-S 1.6, 6 runs (98 to 102 atoms): 1,092 to 1,535 s each on 4 vCPUs (AMD EPYC).", "r²SCAN+rVV10 relaxation in VASP, 6 runs (98 to 102 atoms): 554 to 2,174 s each on 16 vCPUs (AMD EPYC, Intel Xeon).", "r²SCAN response to a field in VASP, 4 runs (98 to 102 atoms): 1,520 to 2,463 s each on 16 vCPUs (AMD EPYC).", "r²SCAN+rVV10 force constants in VASP, 4 runs (98 to 102 atoms): 531 to 682 s each on 16 vCPUs (AMD EPYC).", "r²SCAN+rVV10 elastic constants in VASP, 6 runs (98 to 102 atoms): 700 to 1,324 s each on 16 vCPUs (AMD EPYC, Intel Xeon).", "HSE06 levels in VASP, 4 runs (98 to 102 atoms): 207 to 293 s each on 16 vCPUs (AMD EPYC, Intel Xeon).", "r²SCAN optical spectrum in VASP, 4 runs (98 to 102 atoms): 321 to 637 s each on 16 vCPUs (AMD EPYC)."]}